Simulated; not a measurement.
{"formula": "Mn2CrGa", "space_group": "P4/mmm", "property": "plasma frequency and Fermi velocity", "method": {"name": "r²SCAN", "program": "The DFT code and BoltzTraP2 26.3.1", "known_error": "In our tests on 28 metals, its plasma frequencies missed the measured ones by 13% in the median and were mostly too high, most of all in the magnets Fe and FeSn, at 1.7 and 2.6 times the measured."}, "notes": ["BoltzTraP2 interpolated the bands from 315 irreducible k-points. The sums over the Fermi surface are at 300 K, without spin–orbit coupling. The plasma frequency is Drude's, unscreened. All electrons are taken to have one mean free path λ, which isn't calculated. Correlations that make electrons heavier are left out.", "These are the figures of the magnetic order that is given, and can change much with that order.", "The remaining notes are on the crystal's structure and ground state.", "r²SCAN puts the magnetic metals Cr, Fe and Co too low in energy beside many of their compounds, so one that has been made can seem unstable, most of all where that element is among its competing phases.", "r²SCAN can give a metal moments that are too large, or that the real one lacks, and can choose the wrong order.", "r²SCAN's large moments on Mn made several metals' volumes over 5% too large in our tests."], "values": {"plasma_frequency_eV": 4.62, "rms_fermi_velocity_1e5_m_per_s": 5.16, "resistivity_times_mean_free_path_1e-16_ohm_m2": 13.4, "lowest_plasma_frequency_eV": 4.05, "highest_plasma_frequency_eV": 5.59, "resistivity_times_mean_free_path_along_best_axis_1e-16_ohm_m2": 9.82, "resistivity_times_mean_free_path_along_worst_axis_1e-16_ohm_m2": 16.5, "spin_polarisation_of_current_percent": 54}, "structure": {"cell": {"a": 4.161, "c": 3.347}, "sites": [["Mn", "2e", 0, 0.5, 0.5], ["Cr", "1a", 0, 0, 0], ["Ga", "1c", 0.5, 0.5, 0]], "relaxed_in": "r²SCAN", "starting_structure": "a calculated one from the Alexandria database"}, "ground_state": {"method": "r²SCAN", "program": "dft", "energy_above_hull_meV_per_atom": 38, "magnetic_order": "ferrimagnetic"}, "notes_on_the_results": {"notes": ["The plasma frequency is 4.05 eV in the ab plane and 5.59 along c, with a root mean square of 4.62.", "The resistivity times λ is 16.5 × 10⁻¹⁶ Ω m² in the ab plane and 9.82 along c, with a harmonic mean of 13.4.", "The mean plasma frequency is 4.05 eV for the majority spin and 2.22 eV for the minority spin, which add in squares. In these sums the two spins have 0.21 and 0.23 states per eV and atom, with root-mean-square velocities of 6.51 and 3.46 × 10⁵ m/s. With one relaxation time, the current's spin polarisation is 54%, in favour of the majority spin.", "The remaining notes are on the crystal's structure and ground state.", "The crystal lies 38 meV per atom above another structure of this formula, one built by analogy with a form of Mn₂CrAl, in space group Fm-3m."]}, "run_times": {"this_property": ["r²SCAN single point with band energies (4 atoms, 3,388 k-points, bands at 135 k-points, spin-polarised): 41 s on 4 vCPUs (Intel Xeon).", "r²SCAN single point with band energies, 2 runs (4 atoms, 3,388 k-points, spin-polarised): 9 s (bands at 315 k-points) and 13 s (bands at 320 k-points) on 16 vCPUs (Intel Xeon).", "BoltzTraP2, band interpolation and Boltzmann transport, 2 runs (4 atoms, 10 bands): 12 s (135 irreducible k-points) and 13 s (315 irreducible k-points) on 4 vCPUs (Intel Xeon).", "Together these used 10 vCPU-minutes."]}}